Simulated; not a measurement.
{"formula": "BiScO3", "space_group": "Pnma", "property": "point defect", "of": {"defect": "Bi vacancy", "site": ["Bi", "4c", 0.111, 0.25, 0.1883]}, "method": {"name": "r²SCAN supercell at one k-point, searched from several starting structures in PBEsol, corrected for its size, and set against HSE06's band edges", "program": "VASP 6.6.1, with our DFT code for the band edges and the permittivity, and pydefect 0.10.1 for the correction", "known_error": "This sort of defect wasn't checked systematically, but donors' levels deeper than 0.1 eV were 0.4 eV from measured ones on average, and anion vacancies' 0.6 eV, and localised holes were up to 0.8 eV too deep; formation energies were 0.5 eV off for Schottky and Frenkel pairs, nearly all in halides, and a like calculation of neutral oxygen vacancies was 0.8 eV off."}, "notes": ["At a charge of −1 or above, the vacancy's holes can bond the anions around it in many ways. So further starting structures brought those anions together, or moved one towards the empty site. The most promising new structures, if any, were also relaxed in r²SCAN, and count where it finds them clearly lower. A still lower one isn't ruled out.", "Only the nearest neighbours are listed, so longer bonds may be left out. In such a compound of Bi, HSE06's gap may be too wide as well as too narrow, and the levels' depths err with it. The edges' error also passes into the formation energies of charged states, and of those with a shallow or localised carrier.", "The remaining notes are on the crystal's structure and ground state.", "With spin–orbit coupling a gap in r²SCAN is usually too narrow, so it needn't be nearer the real one than the gap without."], "caution": "Some of these results are doubtful; see the notes after them.", "values": {"host_band_gap_eV": 3.9, "stable_charges": null, "transition_levels": [{"charges": "+1/0", "above_valence_band_eV": 0.57, "below_conduction_band_eV": 3.33}, {"charges": "0/-1", "above_valence_band_eV": null, "below_conduction_band_eV": null}, {"charges": "-1/-2", "above_valence_band_eV": null, "below_conduction_band_eV": null}, {"charges": "-2/-3", "above_valence_band_eV": 1.0, "below_conduction_band_eV": 2.9, "kind": "hole localised at the defect"}], "formation_energy_with_fermi_level_at_valence_band_top_eV": {"+1": 4.18, "0": 4.75, "-1": null, "-2": 5.92, "-3": 6.92}, "formation_energy_with_fermi_level_in_mid_gap_eV": 1.08, "growth_for_these_energies": {"favours_the_defect": "most", "chemical_potentials_from_elements_at_0_K_eV": {"Bi": -1.56}, "in_equilibrium_with": ["the phases into which the crystal would decompose, in its place", "O₂ gas at 1000 K and 1 bar", "solid Bi₂O₃ from the Materials Project"]}, "opposite_growth": {"chemical_potentials_from_elements_at_0_K_eV": {"Bi": 0.0}, "in_equilibrium_with": ["the phases into which the crystal would decompose, in its place", "elemental Bi"], "adds_to_formation_energy_eV": 1.56}, "unpaired_electrons": {"+1": 0, "0": 1, "-1": 0, "-2": 1, "-3": 0}}, "structure": {"cell": {"a": 11.66, "b": 16.195, "c": 5.834}, "sites": [["Bi", "4c", 0.111, 0.25, 0.1883], ["Bi", "4c", 0.3792, 0.25, 0.8206], ["Bi", "8d", 0.1349, 0.0007, 0.321], ["Sc", "8d", 0.1212, 0.1251, 0.7542], ["Sc", "8d", 0.1285, 0.6247, 0.7509], ["O", "4c", 0.1626, 0.25, 0.8207], ["O", "4c", 0.3255, 0.25, 0.1829], ["O", "8d", 0.0092, 0.1482, 0.0369], ["O", "8d", 0.015, 0.6543, 0.4661], ["O", "8d", 0.0815, 0.5007, 0.6852], ["O", "8d", 0.233, 0.1043, 0.4671], ["O", "8d", 0.2551, 0.0927, 0.9731]], "relaxed_in": "r²SCAN", "starting_structure": "a measured one from the Crystallography Open Database"}, "ground_state": {"method": "r²SCAN", "program": "our DFT code", "energy_above_hull_meV_per_atom": 25, "magnetic_order": "none"}, "notes_on_the_results": {"notes": ["The perfect crystal gains by a distortion that a defect or a carrier set off in another calculation, so it is probably unstable at 0 K, and these numbers are for the undistorted form.", "Charges from +1 to −3 were calculated, in a supercell of 160 atoms whose images lie 11.7 Å apart. There, at one mean-value k-point, away from Γ, VASP relaxed 39 defect structures with PBEsol, and then, with r²SCAN, the best at each charge that the defect held. A relaxation stops, often at its first step in the second functional, once it is predicted to gain under 4 meV more in the first or 8 meV in the second, and that gain is counted. One that runs out of steps may have up to 50 meV left. The size correction (after Kumagai and Oba) uses a static permittivity of 21 to 62 by axis. Of three sites it is on the one that is lowest at a charge of −3, by 0.02 and 0.19 eV in PBEsol. Its other charges were started only there, and on another site its levels may differ.", "Aligned by the mean electrostatic potential, HSE06's valence-band top lies 0.48 eV below r²SCAN's, and its conduction-band bottom 0.19 eV above r²SCAN's, whose gap is 3.22 eV with the supercell's settings. These values leave out spin–orbit coupling, which narrows the ground state's gap by 0.28 eV. Unless it is said below, a deep level stays put while those edges move, so its depth changes by that edge's shift.", "The charges' crossing (0/−3) lies 0.72 eV above the valence-band top. At the level (−2/−3) the hole is localised on and around one O (one with 1 Bi and 2 Sc neighbours). Its energy is taken from the orbital that it empties, in the distorted cell with that orbital filled, since r²SCAN would spread it out, and moves with the valence-band top from r²SCAN to HSE06. In our tests holes that spread this far over their neighbours came out 0.2 to 0.3 eV too deep in a cell of the usual size.", "At a charge of −3, its 4 nearest O (at first 2.22 to 2.50 Å away) move by 0.3 to 0.6 Å outwards. At a charge of 0, with one unpaired electron and 89% of the atoms' spin on two O, one O atom nearby moves 1.7 Å, and then has 1 O at 1.35 Å. At a charge of +1, one O atom nearby moves 2.6 Å, into the empty site, and then has 2 O at 1.46 to 1.48 Å. At a charge of −2 the defect has the localised hole. 27% of its orbital is on one O, with 22% on one Bi and 34% in all on two more O nearby. The first O's 2 bonds to Sc, of 2.05 Å, lengthen by 0.09 Å, and its bond to Bi, of 2.25 Å, shortens by 0.07 Å.", "At a charge of −1 it or the atoms near it can rearrange, but the best such structure that was found misses being stable by 0.45 eV where it comes nearest: one O atom nearby moves 1.1 Å, and then has 1 O at 1.49 Å, while one other O atom moves 1.0 Å away from the site.", "These energies put the crystal 25 meV per atom above its competing phases of other formulas, which is within the functional's error, so it is taken as level with them, which narrows the chemical potentials' range or fixes them.", "The following capture's numbers are only for information, and aren't settled, since the energy of one of its two charges isn't. At a charge of 0 the defect can capture an electron from the conduction-band bottom, which frees 2.86 eV. The atoms then move, by 7.2 amu^½ Å in mass-weighted distance, and give 1.36 eV to phonons, so the emission peaks at 1.50 eV. Of that relaxation, 0.23 eV is the correction for the cell's size, mostly for the ions' polarisation beyond it. The motion and its forces are only those within the cell. By the forces that set off that motion, the phonons' mean energy is 79 meV, and so the Huang–Rhys factor is 17. That makes the band 0.77 eV wide at half its height in the cold, and 0.81 eV at 300 K. The two states' parabolas cross 0.41 eV up, which is the classical barrier to capture without light. Any error in HSE06's gap passes into these energies. This capture is at the level (0/−1), 1.04 eV above the valence-band top and 2.86 eV below the conduction-band bottom. That isn't among the levels above, since the state at a charge of −1 misses being stable by 0.45 eV where it comes nearest. In that state, one O atom nearby moves 1.1 Å, and then has 1 O at 1.49 Å, while one other O atom moves 1.0 Å away from the site.", "The closed shell at a charge of −1 came out unstable beside a stable open one, from whose structure it wasn't started. So a lower form or spin of it may have been missed, and its energy and levels aren't settled. Whether the perfect crystal traps a hole as deeply isn't known.", "These numbers aren't settled, and are only for information. The charges that came out stable are +1, 0, −2 and −3. With the Fermi level at the valence-band top, the formation energy came out at 5.79 eV at a charge of −1. Counted from the valence-band top, the runs put the level (0/−2) at 0.59 eV.", "O₂ is taken as no richer than at 1000 K and 1 bar, and all else is at 0 K. With the Fermi level less than 1.59 eV below the conduction-band bottom its energy is below zero, so it would form until it had pushed the Fermi level back.", "The remaining notes are on the crystal's structure and ground state.", "The ground state's band edges weren't searched for again with spin–orbit coupling, so its gap with that may be too wide.", "Without spin–orbit coupling, a wide gap in r²SCAN of an oxide of Bi is typically within about 10% of the measured edge of absorption."]}, "run_times": {"this_property": ["Our DFT code, r²SCAN single point (80 atoms, 8 k-points): 17 s on 16 vCPUs (AMD EPYC).", "Our DFT code, HSE06 single point (80 atoms, 4 k-points): 3.0 min on 32 vCPUs (AMD EPYC).", "Our DFT code, r²SCAN single point with band energies (80 atoms, 20 k-points, bands at 4 k-points): 34 s on 16 vCPUs (AMD EPYC).", "Our DFT code, r²SCAN DFPT Γ-point phonons, permittivity and Born charges with their ground state (80 atoms, 8 k-points, further k-points of its own for the field's response): 9.0 min on 16 vCPUs (AMD EPYC).", "Our DFT code, r²SCAN DFPT Γ-point phonons with their ground state (80 atoms, 40 k-points): 31 min on 16 vCPUs (AMD EPYC).", "pydefect, finite-size charge corrections, 50 runs: 2 to 13 s each on 4 vCPUs, summing to 3.2 min.", "Its runs, timed or not, include those on the perfect crystal, and any on an element, but not those behind its hull of competing phases."]}}